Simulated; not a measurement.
{"formula": "Sr3CuFe2O8", "space_group": "Pmmm", "property": "magnetic ground state among collinear orders", "method": {"name": "r²SCAN", "program": "dft", "known_error": "On oxides and halides that come out as metals without a U in our tests, it told rightly whether a magnet has a net moment or is an antiferromagnet in 25 of 44, and gave moments to 32 of 38 that have no magnetic order. Its competing phases and elements may have used any of our builds. Put on one zero, their energies agreed within 0.13 meV per atom in nine of ten, but about one magnetic run in fifty ended in another state."}, "notes": ["The moments are spins alone, and a site's is that within a sphere whose radius is about 0.4 of its atom's shortest bond.", "A label such as O2 counts that element's sites, in the structure's order.", "r²SCAN binds monovalent Cu in oxides too weakly against divalent Cu and the metal, by about 0.1 eV for each Cu atom in our test against measurement. So it makes Cu₂O unstable against CuO and Cu, though the real one is stable.", "Plain r²SCAN's moments in the antiferromagnetic metals that we tested were about right where the measured ones are large, but 1 to 2 μB too high where those are about 2 μB or less. Plain r²SCAN also gives moments, small or large, to many metals that have no magnetic order.", "Without a U, r²SCAN can turn an insulating oxide or halide with moments into a metal."], "caution": "Some of these results are doubtful; see the notes after them.", "structure": {"cell": {"a": 3.755, "b": 3.868, "c": 11.53}, "sites": [["Sr", "1a", 0, 0, 0], ["Sr", "2q", 0, 0, 0.3271], ["Cu", "1h", 0.5, 0.5, 0.5], ["Fe", "2t", 0.5, 0.5, 0.168], ["O", "1d", 0.5, 0, 0.5], ["O", "1f", 0.5, 0.5, 0], ["O", "2r", 0, 0.5, 0.1689], ["O", "2s", 0.5, 0, 0.1663], ["O", "2t", 0.5, 0.5, 0.3374]], "relaxed_in": "r²SCAN", "starting_structure": "a calculated one, made by putting other elements into a structure from the Materials Project or the Crystallography Open Database and relaxing it with the learned potential PET-OMat"}, "values": {"magnetic_order": "antiferromagnetic", "kind_of_order_is_decided_in_this_method": true, "net_moment_μB_per_formula_unit": 0.0, "site_moments_μB": {"Fe": [3.19, -3.19], "O2": [0.11, -0.11], "O4": [0.13, -0.13], "O3": [0.15, -0.15], "O5": [0.07, -0.07]}, "list_of_orders": [{"order": "the ground state's order (spins opposed in none of the Fe–Fe pairs at 3.76 Å, none at 3.87 Å and all at 7.66 Å)", "energy_meV_per_magnetic_atom": -3.2}, {"order": "parallel spins", "energy_meV_per_magnetic_atom": 0}, {"order": "spins opposed in none of the Fe–Fe pairs at 3.76 Å, 1/3 at 3.87 Å and all at 7.66 Å", "energy_meV_per_magnetic_atom": 11.9}, {"order": "spins opposed in none of the Fe–Fe pairs at 3.76 Å, 1/3 at 3.87 Å and none at 7.66 Å", "energy_meV_per_magnetic_atom": 15.2}, {"order": "spins opposed in all of the Fe–Fe pairs at 3.76 Å, all at 3.87 Å and none at 7.66 Å", "energy_meV_per_magnetic_atom": 258}]}, "ground_state": {"method": "r²SCAN", "program": "dft", "energy_above_hull_meV_per_atom": 14}, "notes_on_the_results": {"notes": ["By their coarse meshes of k-points, the list's energies can be several meV off.", "The crystal's relaxation began in space group Pmm2 with 14 atoms in the primitive cell, and ended within 0.03 Å of the higher symmetry of space group Pmmm.", "Spins are parallel out to 7.51 Å, and opposed in all of the Fe–Fe pairs at 7.66 Å and in none at 7.74 Å. The spins form (001) layers 3.9 to 7.7 Å apart, two up and two down. The pairs that O bridges at over 140° are Fe–O–Fe at 3.75 Å (179°) and 3.87 Å (179 to 180°), all parallel.", "This is the lowest state found from 21 collinear starts. The list's distances and energies, per Fe, are from rougher runs with fewer k-points, on the structure relaxed from parallel spins. With the two compared states relaxed and with the full k-points, this state lies 12.3 meV per Fe below parallel spins. The list leaves out further states, from +73 up."]}}